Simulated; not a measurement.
{"formula": "ScCrF5", "space_group": "P2_1/c", "property": "refractive index and optical absorption", "method": {"name": "r²SCAN+U by independent particles, moved to HSE06's gap, without excitons, local fields, phonons or spin–orbit coupling", "program": "dft", "known_error": "We have no test on magnets, and in our tests on 54 other crystals with direct gaps over 1.2 eV, it missed the refractive index measured below the gap by 3% on average."}, "notes": ["In a magnet one shift for all transitions is crude, and those within an ion's own shell, which colour many such crystals, are missing.", "The onsets share the error of HSE06's gap. In our tests on 44 magnetic insulators of 3d metals, HSE06 missed the measured gap, mostly an edge of absorption, by 0.7 eV on average, and was usually too wide.", "The remaining notes are on the crystal's structure and ground state.", "In our tests on five chlorides and bromides, the gap in r²SCAN with a U was up to 1.5 eV too narrow. We have tested no fluoride, whose gap may be several eV too narrow.", "r²SCAN+U can choose the wrong magnetic order, or give one to a crystal that really has none."], "caution": "The crystal's structure or ground state is in some doubt; see the notes after the results.", "values": {"refractive_index_at_long_wavelengths": 1.48, "electronic_permittivity": 2.18, "refractive_index_at_589_nm": 1.49, "refractive_index_at_589_nm_by_polarisation": {"nearly perpendicular to the ab plane": 1.47, "along b": 1.49, "at 8° from a": 1.5}, "birefringence_at_long_wavelengths": 0.022, "birefringence_at_589_nm": 0.024, "abbe_number": 57, "onset_of_direct_absorption_at_1_per_μm_eV": 4.82, "onset_above_band_gap_eV": 0.22, "onset_of_direct_absorption_at_10_per_μm_eV": 5.98, "direct_absorption_at_589_nm_per_μm": 0, "efficiency_of_an_ideal_solar_cell_0.5_μm_thick_by_direct_absorption_percent": 0.0}, "structure": {"cell": {"a": 5.433, "b": 9.986, "c": 7.954, "beta": 105.61}, "sites": [["Sc", "4e", 0.0766, 0.2439, 0.363], ["Cr", "4e", 0.4978, 0.5035, 0.7231], ["F", "4e", 0.106, 0.2163, 0.6184], ["F", "4e", 0.1909, 0.605, 0.2156], ["F", "4e", 0.1932, 0.6167, 0.6617], ["F", "4e", 0.3505, 0.1046, 0.3789], ["F", "4e", 0.3527, 0.1116, 0.937]], "relaxed_in": "r²SCAN+U (U = 1 eV on Cr)", "starting_structure": "a calculated one from the Alexandria database"}, "ground_state": {"method": "r²SCAN+U", "program": "dft", "energy_above_hull_meV_per_atom": 24, "magnetic_order": "ferromagnetic", "kind_of_order_is_decided_in_this_method": false}, "notes_on_the_results": {"notes": ["Every transition is moved up by 1.81 eV, which makes the least direct gap 4.64 eV, as in HSE06. The band gap in HSE06 is 4.61 eV, and without phonons nothing is absorbed between the two.", "The transition across r²SCAN+U's least direct gap, at Γ, is forbidden or nearly so: its Kane energy 2|p|²/m is under 0.01 eV. No transition at that point up to 3.0 eV higher has a mean Kane energy of 1 eV.", "Some polarisation reaches 1 per μm at 4.75 eV, and each has done so by 5.08 eV. But they don't all reach it at once until 5.26 eV.", "Up to 12 eV, the mean ε₂, smoothed by 0.1 eV, has peaks of 0.54 at 6.1 eV and 2.8 at 10.3 eV.", "The remaining notes are on the crystal's structure and ground state.", "The lowest calculated mixture of competing phases rests on the fitted energy of Cr, with which that metal's compounds are usually off by 0.1 eV for each of its atoms, and seldom by over 0.3. Alloys and other metal-rich compounds of Cr are left out in r²SCAN+U, and one of them might lower the mixture.", "The magnetic order is undecided, since the lowest states are too close to rank with confidence.", "The gap depends on the order: in r²SCAN+U and on the same k-points, another state, with opposed spins and no net moment, has a gap that is 0.15 eV wider."]}, "run_times": {"this_property": ["HSE06 single point with band energies (28 atoms, 24 k-points, bands at 5 k-points, spin-polarised): 53 s on 16 vCPUs (AMD EPYC).", "r²SCAN+U single point with independent-particle optics (28 atoms, 108 k-points, 256 bands, k·p interpolation between the k-points, spin-polarised): 1.9 min on 16 vCPUs (AMD EPYC).", "r²SCAN+U single point with independent-particle optics (28 atoms, 108 k-points, 1 k-point for the optics, 85 empty bands, spin-polarised): 94 s on 16 vCPUs (AMD EPYC).", "Together these used 70 vCPU-minutes."]}}